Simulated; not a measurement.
{"material": "amorphous SiO₂/largely crystalline HfO₂ with an oxide layer of Y, at 3.6×10¹⁴ cations/cm²", "family": "thinner and thicker dipole layers between amorphous silica and largely crystalline hafnia", "design": {"dopant": "Y", "codopant": null, "share": 50, "cations": 4}, "added_cations_1e14_per_cm2": {"Y": 3.63}, "method": "Learned potentials made this structure. NEP89 quenched the two films, and PET-MAD relaxed them, and then, with every mass set to 25 u, melted the middle of the stack at 5000 K, held it at 3200 K for 4.5 ps, cooled it to 1400 K in 9 ps and then to 100 K, and relaxed it. r²SCAN at 500 eV (PAW, Γ point, dipole correction) then relaxed it for up to 12 steps, towards 0.12 eV/Å. Atoms tagged 0 stayed where the potentials put them, and those tagged 2 moved as one body. The undoped stacks' and crystalline oxides' values were calculated beforehand in the DFT code, with the same PAW files. A threshold shift is the vacuum step of a blank, which is the same stack with a layer of HfO₂, less this stack's. The blank's layer has as many cations as this one. What HSE06 adds to the blank is taken from a blank with eight. No cell was tested for whether bonds still join the silica to the hafnia.", "check_against_measurements": "At this dose the method failed its check. With La, Al and Y, mean shifts from the blank were 0.165 V off, where predicting no shift gives 0.166, though the three came out in the measured order. From the stack with no layer, which wasn't the check's zero, they were 0.05 V off. The measured values were interpolated or scaled from other doses, and the other elements and quantities are unchecked at this one. Measured with Y alone, in other stacks: −0.14 V for 0.1 nm of its oxide, and −0.22 V for 0.7 nm (Zheng et al., IEEE Transactions on Electron Devices, 2022).", "limits": "There is no silicon channel, gate metal or fixed charge, and the layer was put at the interface by hand. The potentials have no explicit long-range electrostatics. PET-MAD's energies favour large dipoles more than r²SCAN's do, so it probably exaggerates differences between layers. The slab's free faces can set its gap. The melt's height is fixed by an assumed volume for each oxide, which the added thickness mostly repeats.", "note": "This is one small glass. Its step scatters from glass to glass by 0.6 to 1.2 V, depending on the layer, so only the mean of many is a prediction. A state's shares are as the DFT code divides it among the atoms, and another division would give other shares.", "zero_of_the_shifts": "The blank only adds HfO₂ to HfO₂, which should shift nothing, yet its vacuum step lies 0.21 ± 0.05 V from that of the stack with no layer, for an unknown cause. So the zero of these shifts is unsure by about that much, and those from the blank were mostly more negative than the measured ones. This layer's mean shift is negative from the blank and positive from the stack with no layer, so the calculation doesn't show which way it moves a threshold.", "threshold_shift_of_all_cells_V": {"mean": -0.165, "standard_error": 0.071, "cells": 128, "mean_from_the_stack_with_no_layer": 0.048}, "r2SCAN": {"vacuum_step_hafnia_less_silica_eV": -1.776, "slab_gap_eV": 3.683, "highest_filled_state_shares": {"O": 0.95, "Si": 0.03, "Hf": 0.0, "Y": 0.02}, "lowest_empty_state_shares": {"O": 0.48, "Si": 0.0, "Hf": 0.52, "Y": 0.0}, "threshold_shift_V": -0.215, "largest_force_left_eV_per_angstrom": 0.058, "dopants": {"Y": {"effective_coordination_number": 4.64, "oxygen_bond_angstrom": 2.237, "share_of_its_oxygens_on_Si": 0.76, "share_of_its_oxygens_on_Hf": 0.59}}, "Si_O_Si_bridges": 39, "oxygens_on_one_Si": 18, "O_O_bonds": 0}, "structure_from_the_learned_potentials": {"cell_angstrom": [10.5, 10.5, 28.0], "elements": "O O O Si O O O Si Si Si O O O O Si O O O O O O O O O O Si Si O O O Si Si O Si O O Si O O O Si Si Si O Si O O Si O O O O O O O O Si O Si O O Si Si O Si O Si Si O Si O O O Hf O O Hf O O Hf O O O Hf O O Hf Hf Hf O O Hf Hf O O O Hf Hf O O O O O O O Hf O Hf Hf Hf O O O O O O O Hf O O Hf O O Hf O Hf O O O Hf Hf O Hf O O O O O O O O Hf Hf O O O O Y O Y Y O O Y", "tags": "1001110110101101100000101001101011100010000010100111001000101100001101112212211111121222211122112122221221111212122211112211211111112121122221211111111111", "positions_angstrom": [[4.819, 9.758, 11.136], [8.244, 7.063, 5.196], [1.873, 1.411, 7.016], [2.584, 5.218, 11.281], [3.127, 4.732, 17.264], [2.478, 6.394, 10.2], [1.326, 9.439, 7.285], [7.463, 5.416, 11.191], [9.566, 2.61, 9.569], [7.905, 9.722, 8.492], [2.624, 3.523, 14.218], [9.821, 8.393, 6.474], [7.471, 5.733, 9.576], [10.33, 1.132, 16.39], [4.308, 3.884, 6.405], [2.933, 1.18, 11.415], [5.662, 3.286, 10.064], [9.495, 9.501, 8.821], [7.973, 9.884, 5.281], [5.726, 4.216, 5.681], [7.394, 2.097, 5.549], [3.8, 10.243, 7.51], [7.922, 7.934, 14.564], [7.485, 3.846, 7.598], [6.1, 5.861, 11.894], [7.238, 3.66, 5.985], [0.405, 1.994, 6.765], [10.456, 2.135, 10.776], [8.598, 6.134, 12.122], [1.698, 5.361, 7.752], [1.446, 9.76, 13.589], [2.68, 9.256, 8.132], [3.125, 3.898, 10.468], [3.24, 10.149, 11.156], [8.048, 2.05, 9.735], [7.784, 0.582, 7.611], [1.443, 4.853, 6.221], [3.001, 4.612, 5.71], [1.138, 4.895, 11.921], [8.394, 4.509, 5.206], [8.338, 4.94, 8.456], [3.43, 1.327, 7.405], [1.965, 6.646, 8.691], [0.536, 7.417, 8.748], [6.363, 10.201, 11.275], [4.382, 4.26, 8.009], [9.466, 4.227, 9.388], [0.031, 8.687, 7.877], [7.431, 8.528, 7.453], [2.55, 9.614, 9.746], [6.489, 10.085, 15.231], [10.241, 3.117, 14.237], [0.649, 3.451, 6.128], [0.347, 5.81, 5.418], [7.093, 9.771, 9.881], [4.195, 2.248, 6.318], [9.213, 5.822, 5.733], [9.158, 5.789, 7.36], [3.795, 1.349, 17.23], [9.852, 1.128, 5.885], [2.032, 9.406, 15.112], [6.765, 9.005, 14.068], [8.248, 0.815, 6.057], [3.086, 7.684, 8.072], [8.273, 8.459, 6.038], [10.147, 2.132, 8.16], [3.144, 5.064, 14.139], [4.24, 3.362, 9.366], [3.798, 1.894, 8.877], [6.937, 2.589, 10.765], [2.669, 9.362, 12.539], [3.497, 5.513, 12.598], [9.186, 0.995, 20.528], [5.263, 9.832, 21.229], [4.803, 2.074, 16.184], [3.989, 2.689, 22.426], [5.462, 6.152, 20.916], [8.564, 3.324, 17.359], [9.57, 7.855, 20.136], [9.435, 1.562, 18.082], [0.78, 4.012, 16.482], [7.393, 1.094, 17.542], [0.282, 7.925, 16.625], [2.882, 7.715, 22.172], [2.032, 6.159, 14.69], [1.094, 4.365, 20.733], [5.356, 2.619, 20.886], [7.816, 0.952, 22.064], [0.424, 6.361, 20.716], [6.434, 1.3, 11.58], [3.606, 2.335, 18.502], [6.426, 9.752, 17.285], [2.642, 4.368, 22.035], [3.443, 9.67, 22.621], [8.915, 3.921, 20.132], [7.392, 6.546, 19.878], [0.024, 2.563, 20.993], [1.065, 9.798, 17.005], [6.061, 8.1, 21.718], [6.911, 5.94, 22.413], [3.848, 4.272, 20.39], [6.376, 4.338, 20.509], [3.004, 7.21, 16.958], [8.776, 9.473, 22.026], [1.188, 8.31, 21.263], [9.332, 4.187, 15.598], [0.569, 2.55, 18.944], [1.289, 6.072, 16.885], [4.967, 5.804, 17.066], [8.037, 7.574, 21.587], [5.234, 7.993, 16.748], [9.185, 2.622, 22.546], [4.359, 10.352, 17.423], [1.511, 2.698, 22.598], [1.612, 6.123, 22.477], [1.166, 0.706, 21.058], [9.583, 5.982, 14.872], [3.962, 8.374, 18.485], [2.164, 9.291, 18.5], [1.4, 5.91, 18.888], [10.273, 9.802, 20.464], [3.916, 7.742, 20.514], [8.107, 8.81, 17.456], [1.259, 2.347, 15.279], [6.2, 0.009, 22.804], [2.338, 3.85, 18.836], [5.681, 9.236, 19.204], [10.173, 10.205, 18.505], [7.374, 3.818, 15.004], [7.843, 5.067, 18.581], [6.63, 2.709, 16.496], [4.544, 5.526, 14.934], [7.948, 4.266, 21.911], [6.068, 4.098, 17.79], [6.479, 0.891, 20.499], [9.502, 5.769, 17.549], [1.231, 0.894, 13.714], [6.71, 2.704, 22.394], [9.341, 5.998, 21.923], [3.866, 0.893, 20.55], [4.067, 5.98, 22.435], [8.755, 7.362, 16.385], [2.741, 1.088, 22.197], [2.3, 1.142, 16.609], [0.267, 8.732, 13.266], [4.902, 6.396, 18.884], [5.524, 7.954, 13.888], [3.689, 7.972, 14.974], [7.115, 6.085, 16.75], [6.705, 6.003, 13.875], [1.462, 2.517, 12.075], [7.63, 3.804, 11.576], [7.091, 9.549, 12.575], [10.48, 6.607, 12.968]]}, "structure_after_r2SCAN": {"cell_angstrom": [10.5, 10.5, 28.0], "elements": "O O O Si O O O Si Si Si O O O O Si O O O O O O O O O O Si Si O O O Si Si O Si O O Si O O O Si Si Si O Si O O Si O O O O O O O O Si O Si O O Si Si O Si O Si Si O Si O O O Hf O O Hf O O Hf O O O Hf O O Hf Hf Hf O O Hf Hf O O O Hf Hf O O O O O O O Hf O Hf Hf Hf O O O O O O O Hf O O Hf O O Hf O Hf O O O Hf Hf O Hf O O O O O O O O Hf Hf O O O O Y O Y Y O O Y", "tags": "1001110110101101100000101001101011100010000010100111001000101100001101112212211111121222211122112122221221111212122211112211211111112121122221211111111111", "positions_angstrom": [[4.821, 9.702, 11.103], [8.244, 7.063, 5.196], [1.873, 1.411, 7.016], [2.522, 5.166, 11.222], [3.017, 4.554, 17.103], [2.462, 6.384, 10.197], [1.326, 9.439, 7.285], [7.382, 5.364, 11.148], [9.541, 2.589, 9.56], [7.905, 9.722, 8.492], [2.539, 3.388, 14.111], [9.821, 8.393, 6.474], [7.443, 5.73, 9.55], [10.226, 0.959, 16.247], [4.308, 3.884, 6.405], [2.957, 1.123, 11.415], [5.655, 3.263, 10.064], [9.495, 9.501, 8.821], [7.973, 9.884, 5.281], [5.726, 4.216, 5.681], [7.394, 2.097, 5.549], [3.8, 10.243, 7.51], [7.876, 7.82, 14.489], [7.485, 3.846, 7.598], [5.992, 5.744, 11.831], [7.238, 3.66, 5.985], [0.405, 1.994, 6.765], [10.42, 2.067, 10.755], [8.476, 6.102, 12.105], [1.698, 5.361, 7.752], [1.404, 9.643, 13.485], [2.68, 9.256, 8.132], [3.093, 3.864, 10.42], [3.248, 10.095, 11.139], [8.026, 2.02, 9.717], [7.784, 0.582, 7.611], [1.443, 4.853, 6.221], [3.001, 4.612, 5.71], [1.072, 4.825, 11.834], [8.394, 4.509, 5.206], [8.338, 4.94, 8.456], [3.43, 1.327, 7.405], [1.965, 6.646, 8.691], [0.536, 7.417, 8.748], [6.353, 10.166, 11.252], [4.382, 4.26, 8.009], [9.445, 4.213, 9.401], [0.031, 8.687, 7.877], [7.431, 8.528, 7.453], [2.534, 9.593, 9.742], [6.412, 9.967, 15.13], [10.157, 2.956, 14.106], [0.649, 3.451, 6.128], [0.347, 5.81, 5.418], [7.087, 9.762, 9.865], [4.195, 2.248, 6.318], [9.213, 5.822, 5.733], [9.158, 5.789, 7.36], [3.702, 1.176, 17.077], [9.852, 1.128, 5.885], [1.944, 9.246, 15.006], [6.722, 8.885, 13.981], [8.248, 0.815, 6.057], [3.086, 7.684, 8.072], [8.273, 8.459, 6.038], [10.147, 2.132, 8.16], [3.053, 4.926, 14.052], [4.243, 3.354, 9.353], [3.798, 1.894, 8.877], [6.923, 2.545, 10.756], [2.68, 9.269, 12.494], [3.421, 5.435, 12.542], [9.048, 0.787, 20.358], [5.124, 9.624, 21.059], [4.696, 1.889, 16.007], [3.85, 2.481, 22.256], [5.323, 5.944, 20.746], [8.461, 3.14, 17.169], [9.441, 7.655, 19.963], [9.303, 1.377, 17.926], [0.671, 3.85, 16.363], [7.262, 0.936, 17.406], [0.183, 7.762, 16.512], [2.744, 7.507, 22.003], [1.934, 6.007, 14.598], [0.956, 4.157, 20.563], [5.217, 2.411, 20.716], [7.678, 0.744, 21.894], [0.286, 6.153, 20.546], [6.415, 1.26, 11.579], [3.539, 2.169, 18.347], [6.318, 9.58, 17.165], [2.504, 4.16, 21.866], [3.304, 9.462, 22.451], [8.781, 3.702, 19.962], [7.27, 6.33, 19.716], [-0.115, 2.355, 20.823], [0.957, 9.64, 16.878], [5.923, 7.893, 21.548], [6.772, 5.732, 22.244], [3.71, 4.064, 20.22], [6.238, 4.13, 20.339], [2.925, 7.03, 16.808], [8.638, 9.265, 21.856], [1.049, 8.102, 21.093], [9.228, 4.024, 15.434], [0.445, 2.345, 18.782], [1.186, 5.913, 16.738], [4.864, 5.628, 16.918], [7.899, 7.366, 21.418], [5.148, 7.824, 16.606], [9.046, 2.414, 22.376], [4.242, 10.17, 17.268], [1.373, 2.49, 22.428], [1.474, 5.916, 22.307], [1.028, 0.498, 20.888], [9.536, 5.841, 14.792], [3.835, 8.187, 18.329], [2.051, 9.108, 18.358], [1.322, 5.723, 18.743], [10.135, 9.594, 20.295], [3.777, 7.534, 20.345], [7.992, 8.644, 17.362], [1.158, 2.189, 15.175], [6.061, -0.199, 22.634], [2.218, 3.66, 18.658], [5.556, 9.041, 19.056], [10.056, 10.028, 18.345], [7.272, 3.683, 14.839], [7.726, 4.865, 18.409], [6.527, 2.524, 16.298], [4.461, 5.377, 14.818], [7.81, 4.058, 21.741], [5.962, 3.908, 17.591], [6.341, 0.683, 20.33], [9.394, 5.602, 17.461], [1.178, 0.767, 13.609], [6.571, 2.497, 22.224], [9.202, 5.79, 21.754], [3.727, 0.685, 20.38], [3.929, 5.772, 22.265], [8.667, 7.207, 16.301], [2.603, 0.88, 22.027], [2.194, 0.984, 16.49], [0.232, 8.63, 13.103], [4.799, 6.202, 18.731], [5.481, 7.843, 13.778], [3.623, 7.835, 14.829], [7.025, 5.918, 16.594], [6.634, 5.872, 13.804], [1.449, 2.442, 12.015], [7.616, 3.766, 11.555], [7.088, 9.473, 12.519], [10.397, 6.519, 12.882]]}, "run_times": ["melt and quench of 2 cells with the learned potential PET-MAD, 64 runs (154 atoms): 2,004 to 4,438 s each on 4 vCPUs (AMD EPYC, Intel Xeon).", "r²SCAN relaxation, 128 runs (154 atoms): 98 to 738 s each on 16 vCPUs (AMD EPYC, Intel Xeon).", "HSE06 single point, 4 runs (154 atoms): 364 to 607 s each on 16 vCPUs (AMD EPYC)."]}